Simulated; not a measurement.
{"formula": "La4RhAg", "space_group": "C2/c", "property": "magnetic ground state among collinear orders", "method": {"name": "r²SCAN", "program": "dft", "known_error": "On metals with no moment on V to Ni or in an f shell in our tests, it told rightly whether a magnet has a net moment or is an antiferromagnet in 4 of 7, gave moments to 7 of 18 that have no magnetic order, and made weak magnets' moments several times too large. Its competing phases and elements may have used any of our builds. Put on one zero, their energies agreed within 0.13 meV per atom in nine of ten, but about one magnetic run in fifty ended in another state."}, "notes": ["The moments are spins alone, and a site's is that within a sphere whose radius is about 0.4 of its atom's shortest bond.", "A label such as La1 counts that element's sites, in the structure's order.", "This is the lowest state found from nine collinear starts."], "caution": "Some of these results are doubtful; see the notes after them.", "structure": {"cell": {"a": 8.962, "b": 14.276, "c": 6.375, "beta": 117.96}, "sites": [["La", "8f", 0.1164, 0.1905, 0.0799], ["La", "8f", 0.2237, 0.4315, 0.3296], ["Rh", "4e", 0, 0.0094, 0.25], ["Ag", "4e", 0, 0.6188, 0.25]], "relaxed_in": "r²SCAN", "starting_structure": "a calculated one from the Alexandria database"}, "values": {"magnetic_order": "ferromagnetic", "kind_of_order_is_decided_in_this_method": false, "net_moment_μB_per_formula_unit": 0.28, "magnetisation_T": 0.018, "site_moments_μB": {"La1": 0.05}, "spin_polarisation_at_fermi_level_percent": -1}, "ground_state": {"method": "r²SCAN", "program": "dft", "energy_above_hull_meV_per_atom": 57}, "notes_on_the_results": {"notes": ["Its moments are too faint for the states to be ranked, so the kind of order isn't decided.", "The polarisation is averaged over about 0.1 eV, and is negative since it favours the minority spin.", "Another structure of this formula, one from Alexandria in space group F-43m, lies 46 meV per atom below the crystal.", "DFT often gives a metal weak moments that the real one lacks, so this one's may not be real."]}}